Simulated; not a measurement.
{"formula": "Cs2MgSnBr6", "space_group": "Fm-3m", "property": "refractive index and optical absorption", "method": {"name": "r²SCAN+rVV10 by independent particles, moved to HSE06's gap, without excitons, local fields, phonons or spin–orbit coupling", "program": "dft", "known_error": "In our tests on 54 crystals with direct gaps over 1.2 eV, it missed the refractive index measured below the gap by 3% on average, while Abbe numbers were about a quarter too high, and absorption near the edge was often only half the measured."}, "notes": ["The onsets share the error of HSE06's gap. In our tests on 31 oxides and halides of Zn, Cd, Ga, In, Ge, Sn or Sb, HSE06's gap was nearly always narrower than the measured one, by 0.55 eV on average.", "The remaining notes are on the crystal's structure and ground state.", "The gap of a halide in r²SCAN+rVV10 is typically 25 to 35% too narrow, by our tests."], "caution": "Some of these results are doubtful; see the notes after them.", "structure": {"cell": {"a": 11.13}, "sites": [["Cs", "8c", 0.25, 0.25, 0.25], ["Mg", "4a", 0, 0, 0], ["Sn", "4b", 0.5, 0.5, 0.5], ["Br", "24e", 0.2387, 0, 0]], "relaxed_in": "r²SCAN+rVV10", "starting_structure": "a calculated one from the Alexandria database"}, "values": {"refractive_index_at_long_wavelengths": 1.97, "electronic_permittivity": 3.87, "refractive_index_at_589_nm": 2.05, "abbe_number": 14, "onset_of_direct_absorption_at_1_per_μm_eV": 3.48, "onset_above_band_gap_eV": 0.43, "onset_of_direct_absorption_at_10_per_μm_eV": 3.57, "direct_absorption_at_589_nm_per_μm": 0, "efficiency_of_an_ideal_solar_cell_0.5_μm_thick_by_direct_absorption_percent": 1.2}, "ground_state": {"method": "r²SCAN+rVV10", "program": "dft", "energy_above_hull_meV_per_atom": 23, "magnetic_order": "none"}, "notes_on_the_results": {"notes": ["Every transition is moved up by 0.38 eV, which makes the least direct gap 3.48 eV, as in HSE06. The band gap in HSE06 is 3.04 eV, and without phonons nothing is absorbed between the two.", "The transition across r²SCAN+rVV10's least direct gap, at L, is allowed: its Kane energy 2|p|²/m is 2.44 eV, as a mean over polarisations.", "Up to 10 eV, the mean ε₂, smoothed by 0.1 eV, has peaks of 2.8 at 3.9 eV, 5.1 at 4.8 eV, 4.0 at 6.3 eV and 5.1 at 8.1 eV.", "Sunlight (AM1.5G) offers 1.6 mA/cm² above the band gap of 3.04 eV, of which a film 500 nm thick on a mirror, with no reflection at its front, absorbs 0.5 by direct transitions. With only the radiative loss of a perfect absorber with that gap, a film's efficiency would be 1.2%. With so indirect a gap a real film also absorbs with a phonon's help, as silicon does, and could be far more efficient.", "Spin–orbit coupling, which is left out, narrows the least direct gap by 0.06 eV, and may move the onsets by as much."]}, "run_times": {"this_property": ["HSE06 single point with band energies (10 atoms, 3×3×3 k-mesh, bands at 3 k-points): 28 s on 16 vCPUs (Intel Xeon).", "r²SCAN+rVV10 single point with independent-particle optics (10 atoms, 4×4×4 k-mesh, 102 bands, k·p interpolation between the k-points): 34 s on 4 vCPUs (Intel Xeon).", "r²SCAN+rVV10 single point with independent-particle optics (10 atoms, 4×4×4 k-mesh, 1 k-point for the optics, 25 empty bands): 27 s on 4 vCPUs (Intel Xeon).", "Together these used 12 vCPU-minutes."]}}